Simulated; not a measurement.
{"material": "amorphous Si₅₇C₃₇H₆ at 2.329 g/cm³", "nominal_atomic_percent": {"C": 37.0, "H": 6.0, "Si": 57.0}, "how_its_cells_were_made": "Learned potentials (NEPs) cooled 6 melts of about 102 atoms (starting temperature 3300 to 3700 K) at 29 to 460 K/ps, at the stated density. Of several coolings of each, the amorphous one of lowest energy was annealed by the learned potential PET-MAD. The amorphous ones were 5 from the NEP fitted to PBEsol. VASP, in r²SCAN+rVV10 without spin, then relaxed each glass's atoms at 0 K. Springs hindered gas molecules from forming while it was hot. The density is an input. So fast a quench leaves far more dangling bonds than a real film has, and the composition may really crystallise or unmix.", "remarks": ["Some of these results are doubtful; see the notes after them."], "cell": "Number 2 of 5. One cell's values scatter about the glass's.", "atoms_in_the_cell": {"C": 38, "H": 6, "Si": 59}, "structure": {"method": "A learned potential's quench, last relaxed in r²SCAN+rVV10 by our DFT code.", "cubic_cell_side_angstrom": 11.475, "positions_angstrom": {"C": [[9.21, 8.82, 8.88], [9.34, 4.11, 7.77], [10.28, 6.19, 9.76], [10.91, 0.51, 10.89], [2.82, 2.4, 7.21], [11.14, 8.62, 0.0], [8.15, 7.37, 11.35], [11.15, 3.66, 5.13], [8.86, 4.29, 4.61], [6.97, 5.38, 2.08], [0.46, 2.48, 1.78], [6.16, 9.43, 10.18], [4.2, 1.41, 4.34], [6.33, 0.67, 0.35], [9.24, 1.56, 6.05], [10.73, 3.41, 10.48], [8.39, 1.76, 9.31], [4.52, 3.88, 0.43], [1.93, 11.06, 7.92], [10.04, 3.47, 3.95], [1.54, 5.56, 11.06], [7.01, 1.68, 3.69], [10.04, 5.15, 1.22], [11.37, 1.83, 8.0], [3.21, 8.26, 11.31], [3.49, 4.69, 8.43], [0.78, 4.76, 8.17], [10.25, 6.78, 6.75], [10.63, 10.11, 6.33], [8.89, 2.17, 1.07], [0.95, 0.93, 5.13], [2.05, 2.49, 10.18], [1.26, 7.88, 8.86], [7.78, 4.44, 10.62], [5.34, 6.28, 10.34], [5.3, 2.66, 9.59], [7.47, 6.58, 8.42], [8.09, 8.43, 5.9]], "H": [[7.33, 9.72, 1.33], [1.45, 10.64, 0.65], [1.79, 9.73, 5.43], [6.1, 1.11, 6.18], [10.54, 8.21, 4.29], [2.77, 7.65, 6.55]], "Si": [[8.89, 2.93, 10.77], [0.84, 0.85, 3.09], [10.94, 3.54, 8.59], [9.93, 4.92, 6.12], [10.0, 6.51, 2.5], [9.74, 7.88, 10.36], [7.1, 1.89, 1.68], [6.93, 7.14, 5.06], [1.0, 10.78, 6.13], [9.51, 0.38, 0.71], [6.23, 5.96, 7.1], [10.1, 0.77, 9.11], [2.98, 7.95, 8.0], [4.31, 6.95, 0.44], [1.55, 3.97, 4.71], [10.28, 10.89, 2.84], [7.94, 8.23, 1.49], [7.3, 10.6, 11.37], [3.28, 1.26, 2.64], [10.23, 10.13, 8.21], [2.62, 1.91, 5.4], [0.43, 2.14, 11.27], [6.57, 1.25, 9.77], [8.06, 5.64, 3.66], [5.93, 0.46, 4.82], [6.04, 10.58, 8.54], [3.89, 2.35, 10.89], [1.72, 1.48, 8.42], [2.22, 4.27, 7.06], [1.62, 7.54, 10.74], [8.2, 5.56, 0.59], [11.1, 1.98, 6.09], [8.66, 7.68, 7.59], [8.3, 2.58, 7.5], [6.05, 7.09, 2.4], [11.45, 6.52, 8.28], [5.83, 4.38, 10.52], [0.91, 9.79, 8.93], [2.04, 3.42, 2.4], [4.43, 3.13, 7.98], [10.23, 3.32, 2.06], [4.15, 9.73, 10.69], [8.67, 5.31, 9.1], [9.26, 11.21, 5.58], [5.52, 2.88, 4.16], [2.99, 5.03, 0.86], [10.48, 8.7, 1.76], [0.42, 10.35, 11.08], [4.42, 0.37, 0.53], [8.54, 2.42, 4.56], [4.42, 6.26, 8.65], [2.0, 4.42, 9.59], [6.2, 3.59, 6.5], [5.77, 3.84, 1.9], [6.76, 7.52, 10.03], [11.09, 5.14, 11.1], [10.05, 8.38, 5.68], [7.23, 10.15, 6.18], [3.63, 10.21, 8.38]]}}, "density": {"method": "It's an input.", "g_per_cm3": 2.33}, "pressure": {"method": "The static pressure at that density, in r²SCAN+rVV10 by our DFT code.", "known_error": "It was within 1.5 GPa of VASP's in 19 films. It depends on the quench, and isn't a prediction of a deposited film's stress.", "gpa": -8.8}, "thermal_conductivity": {"method": "Calculated by the harmonic theory of Allen and Feldman, in r²SCAN+rVV10 without spin, by our plane-wave PAW DFT code. That relaxed the cell's atoms again at its volume, to 0.003 eV/Å, and found its force constants by perturbation theory, at 500 eV and the k-point (¼, ¼, ¼). They were interpolated to 4×4×4 wavevectors. The long-ranged forces of the Born charges are left out in this cell, where the filled and empty levels at that k-point, which may be a defect's, lie within 0.5 eV, and the levels there are smeared by 0.05 eV. A mode's diffusivity sums its couplings to the others by the heat flux, and we gave that sum's delta function a Gaussian's standard deviation of 1.5 meV, which is four spacings of the lower half of the modes. The modes have Bose–Einstein statistics, and the structure is frozen at every temperature. Anharmonicity, the long free paths of sound waves, any electrons' heat and a film's interfaces are left out.", "known_error": "It failed its check, and can read far too low. For 17 films of silicon nitride, silicon and carbon at room temperature, it gave a median 0.7 of the measured value, and 0.4 to 1.0 for eight in ten. It told them apart no better than one constant does. Hydrogenated silicon came out at a third of the measured value, and a bulk diamond-like carbon at under a tenth. Three carbon films read 0.8 to 1.5 at room temperature, and 0.4 to 0.9 at 100 K.", "cautions": ["Some of these results are doubtful; see the notes after them."], "at_300_k_w_per_m_k": 0.867, "along_x_y_and_z_at_300_k_w_per_m_k": [0.92, 0.9, 0.781], "by_temperature_w_per_m_k": {"100 K": 0.404, "150 K": 0.602, "200 K": 0.73, "250 K": 0.812, "300 K": 0.867, "400 K": 0.932, "500 K": 0.966, "600 K": 0.986}, "notes_on_the_results": {"cautions": ["In this cell, halving or doubling the Gaussian changes the value at 100 K by 18%."]}}, "notes_on_the_results": {"remarks": ["1 of the 6 melts ended with crystallites or stacked layers, and is left out."]}, "run_times": ["r²SCAN+rVV10 relaxation, perturbation theory and Allen–Feldman sums in our DFT code (103 atoms): 570 s on 16 vCPUs (AMD EPYC)."]}